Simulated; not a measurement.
{"material": "amorphous SiO₂/largely crystalline HfO₂ with an oxide layer of 50% Be and 50% La, at 3.6×10¹⁴ cations/cm²", "family": "thinner and thicker dipole layers between amorphous silica and largely crystalline hafnia", "design": {"dopant": "La", "codopant": "Be", "share": 50, "cations": 4}, "added_cations_1e14_per_cm2": {"Be": 1.81, "La": 1.81}, "method": "Learned potentials made this structure. NEP89 quenched the two films, and PET-MAD relaxed them, and then, with every mass set to 25 u, melted the middle of the stack at 5000 K, held it at 3200 K for 4.5 ps, cooled it to 1400 K in 9 ps and then to 100 K, and relaxed it. r²SCAN at 500 eV (PAW, Γ point, dipole correction) then relaxed it for up to 12 steps, towards 0.12 eV/Å. Atoms tagged 0 stayed where the potentials put them, and those tagged 2 moved as one body. The undoped stacks' and crystalline oxides' values were calculated beforehand in the DFT code, with the same PAW files. A threshold shift is the vacuum step of a blank, which is the same stack with a layer of HfO₂, less this stack's. The blank's layer has as many cations as this one. What HSE06 adds to the blank is taken from a blank with eight. No cell was tested for whether bonds still join the silica to the hafnia.", "check_against_measurements": "At this dose the method failed its check. With La, Al and Y, mean shifts from the blank were 0.165 V off, where predicting no shift gives 0.166, though the three came out in the measured order. From the stack with no layer, which wasn't the check's zero, they were 0.05 V off. The measured values were interpolated or scaled from other doses, and the other elements and quantities are unchecked at this one. No measured shift was compared for Be. Measured with La alone, in other stacks: −55 mV for each 10¹⁴/cm² (Suarez-Segovia et al., IEEE Electron Device Letters), and −0.35 V from a cap of unknown dose (Sato et al., VLSI Symposium 2008).", "limits": "There is no silicon channel, gate metal or fixed charge, and the layer was put at the interface by hand. The potentials have no explicit long-range electrostatics. PET-MAD's energies favour large dipoles more than r²SCAN's do, so it probably exaggerates differences between layers. The slab's free faces can set its gap. The melt's height is fixed by an assumed volume for each oxide, which the added thickness mostly repeats.", "note": "This is one small glass. Its step scatters from glass to glass by 0.6 to 1.2 V, depending on the layer, so only the mean of many is a prediction. A state's shares are as the DFT code divides it among the atoms, and another division would give other shares.", "zero_of_the_shifts": "The blank only adds HfO₂ to HfO₂, which should shift nothing, yet its vacuum step lies 0.21 ± 0.05 V from that of the stack with no layer, for an unknown cause. So the zero of these shifts is unsure by about that much, and those from the blank were mostly more negative than the measured ones.", "threshold_shift_of_all_cells_V": {"mean": -0.301, "standard_error": 0.077, "cells": 127, "mean_from_the_stack_with_no_layer": -0.089}, "r2SCAN": {"vacuum_step_hafnia_less_silica_eV": -1.793, "slab_gap_eV": 3.921, "highest_filled_state_shares": {"O": 0.95, "Si": 0.03, "Hf": 0.01, "Be": 0.0, "La": 0.01}, "lowest_empty_state_shares": {"O": 0.44, "Si": 0.0, "Hf": 0.56, "Be": 0.0, "La": 0.0}, "threshold_shift_V": 0.412, "largest_force_left_eV_per_angstrom": 0.092, "dopants": {"Be": {"effective_coordination_number": 3.29, "oxygen_bond_angstrom": 1.624, "share_of_its_oxygens_on_Si": 0.43, "share_of_its_oxygens_on_Hf": 0.57}, "La": {"effective_coordination_number": 5.35, "oxygen_bond_angstrom": 2.444, "share_of_its_oxygens_on_Si": 0.82, "share_of_its_oxygens_on_Hf": 0.45}}, "Si_O_Si_bridges": 38, "oxygens_on_one_Si": 20, "O_O_bonds": 0}, "structure_from_the_learned_potentials": {"cell_angstrom": [10.5, 10.5, 28.0], "elements": "O O Si O O O O O O O Si O O O Si Si O O Si Si O O Si Si O O Si O Si Si O Si Si Si Si Si O Si Si O Si O Si O O O O O Si O O O O O O Si O O O O O O O Si O O Si O O O O O Hf O O Hf O O O O O Hf Hf Hf O Hf O O O O Hf O O O Hf O O Hf Hf O O O O O O O Hf O O O Hf Hf Hf O O O O O O O O Hf O O O Hf Hf Hf O Hf O Hf O O Hf O O O O Hf Hf Hf O O O Be O La O O Be O La", "tags": "010111010010110100001001011111000111000000000101000011110111110111111000211212212211112222212211112211211212211121122121221121121222211211221221111111111", "positions_angstrom": [[8.918, 8.432, 8.542], [3.5, 9.838, 12.77], [9.775, 1.052, 7.308], [7.984, 10.209, 10.336], [7.191, 7.818, 10.672], [5.523, 10.149, 10.913], [4.837, 8.443, 8.14], [6.741, 5.871, 15.246], [6.283, 1.078, 8.756], [0.777, 1.049, 6.721], [5.652, 7.046, 15.731], [5.702, 6.305, 5.711], [0.65, 0.19, 11.097], [5.051, 6.369, 10.077], [7.134, 6.383, 6.584], [0.426, 10.339, 12.675], [3.78, 4.45, 5.457], [2.109, 9.531, 5.596], [1.842, 8.138, 6.437], [5.511, 2.351, 8.11], [8.527, 6.51, 19.078], [2.535, 3.349, 7.41], [4.111, 5.93, 6.107], [5.702, 2.033, 12.807], [6.579, 3.515, 7.887], [9.148, 6.206, 16.335], [0.433, 1.41, 10.105], [1.768, 6.705, 11.553], [9.895, 6.904, 14.934], [8.519, 8.638, 10.106], [4.159, 5.885, 7.731], [8.142, 3.76, 7.609], [2.794, 3.078, 8.979], [7.904, 5.065, 16.172], [1.608, 5.124, 11.107], [9.434, 4.024, 10.537], [8.94, 2.442, 7.009], [2.239, 0.499, 6.294], [9.228, 8.556, 6.951], [8.087, 7.658, 6.182], [5.133, 6.892, 8.574], [8.111, 5.044, 6.584], [3.501, 2.99, 6.146], [4.367, 2.756, 9.179], [4.866, 2.257, 6.636], [10.211, 2.63, 10.851], [2.849, 6.98, 5.788], [4.737, 7.97, 11.881], [3.508, 9.333, 8.469], [3.264, 0.193, 7.575], [6.653, 6.576, 8.126], [2.259, 8.384, 8.006], [6.463, 7.65, 17.008], [0.078, 5.15, 10.561], [1.907, 4.236, 12.452], [4.197, 9.429, 11.397], [0.204, 7.961, 6.494], [2.464, 4.418, 9.885], [6.5, 1.853, 11.356], [0.982, 8.795, 12.814], [1.358, 0.963, 13.44], [9.744, 8.186, 11.0], [8.663, 4.085, 9.12], [6.636, 0.621, 10.295], [3.28, 9.492, 10.062], [8.409, 4.215, 11.723], [5.924, 7.0, 11.285], [1.87, 1.872, 9.513], [0.153, 0.359, 16.848], [9.102, 10.183, 6.699], [2.8, 1.732, 5.363], [9.939, 0.973, 8.928], [10.373, 8.09, 22.21], [5.291, 9.349, 18.805], [7.17, 4.64, 17.519], [6.873, 2.842, 22.212], [2.761, 10.498, 18.305], [1.626, 4.136, 22.584], [3.373, 1.367, 20.823], [4.404, 3.801, 17.793], [10.371, 9.342, 20.626], [3.373, 2.841, 22.21], [2.09, 2.73, 13.751], [10.272, 6.11, 18.19], [0.159, 8.125, 17.57], [6.291, 3.291, 18.637], [8.623, 1.696, 22.637], [3.373, 6.618, 20.825], [6.874, 6.617, 20.824], [8.621, 9.385, 22.584], [8.623, 5.505, 21.112], [3.163, 1.994, 15.41], [10.374, 6.62, 20.821], [1.622, 1.694, 22.635], [3.542, 1.894, 17.474], [8.398, 3.962, 15.147], [9.111, 6.304, 13.684], [9.21, 9.517, 16.817], [3.373, 8.091, 22.212], [5.123, 1.695, 22.636], [0.987, 6.832, 15.1], [9.966, 4.221, 17.704], [10.372, 1.368, 20.824], [0.799, 3.262, 15.138], [6.259, 3.352, 13.468], [5.124, 6.945, 22.636], [7.618, 4.819, 13.363], [6.872, 9.34, 20.628], [10.372, 4.092, 20.63], [5.246, 6.161, 19.059], [6.792, 7.777, 18.931], [1.84, 9.227, 17.082], [6.874, 8.09, 22.211], [5.371, 8.162, 14.616], [1.695, 5.692, 18.828], [5.119, 4.136, 22.585], [8.62, 4.137, 22.586], [4.223, 6.327, 16.151], [6.873, 1.368, 20.825], [7.994, 9.444, 18.422], [8.625, 6.944, 22.637], [5.123, 0.255, 21.112], [7.502, 1.901, 17.954], [3.075, 7.964, 18.075], [3.373, 4.091, 20.626], [4.033, 0.365, 14.503], [6.403, 0.22, 17.612], [1.622, 0.255, 21.109], [4.865, 0.492, 16.382], [5.123, 5.505, 21.112], [5.122, 9.385, 22.585], [8.622, 0.256, 21.111], [6.873, 4.09, 20.629], [2.718, 9.431, 15.34], [3.591, 5.884, 18.021], [1.621, 9.386, 22.582], [9.341, 8.444, 15.128], [7.598, 10.317, 15.951], [3.373, 9.34, 20.627], [10.373, 2.841, 22.212], [0.124, 2.614, 16.808], [1.622, 5.506, 21.112], [1.622, 6.945, 22.637], [4.039, 2.021, 12.972], [5.942, 0.634, 13.687], [3.717, 9.207, 18.938], [9.399, 10.47, 13.146], [7.582, 9.373, 13.694], [6.321, 6.082, 12.494], [1.734, 2.548, 17.83], [0.575, 7.808, 11.627], [5.135, 1.542, 18.793], [2.815, 7.545, 13.774]]}, "structure_after_r2SCAN": {"cell_angstrom": [10.5, 10.5, 28.0], "elements": "O O Si O O O O O O O Si O O O Si Si O O Si Si O O Si Si O O Si O Si Si O Si Si Si Si Si O Si Si O Si O Si O O O O O Si O O O O O O Si O O O O O O O Si O O Si O O O O O Hf O O Hf O O O O O Hf Hf Hf O Hf O O O O Hf O O O Hf O O Hf Hf O O O O O O O Hf O O O Hf Hf Hf O O O O O O O O Hf O O O Hf Hf Hf O Hf O Hf O O Hf O O O O Hf Hf Hf O O O Be O La O O Be O La", "tags": "010111010010110100001001011111000111000000000101000011110111110111111000211212212211112222212211112211211212211121122121221121121222211211221221111111111", "positions_angstrom": [[8.918, 8.432, 8.542], [3.6, 9.946, 12.787], [9.775, 1.052, 7.308], [8.024, 10.252, 10.349], [7.186, 7.88, 10.657], [5.589, 10.202, 10.955], [4.837, 8.443, 8.14], [6.814, 5.965, 15.203], [6.283, 1.078, 8.756], [0.777, 1.049, 6.721], [5.81, 7.227, 15.634], [5.702, 6.305, 5.711], [0.708, 0.226, 11.078], [5.074, 6.37, 10.08], [7.134, 6.383, 6.584], [0.534, 10.451, 12.667], [3.78, 4.45, 5.457], [2.109, 9.531, 5.596], [1.842, 8.138, 6.437], [5.511, 2.351, 8.11], [8.782, 6.885, 18.983], [2.535, 3.349, 7.41], [4.111, 5.93, 6.107], [5.796, 2.15, 12.749], [6.579, 3.515, 7.887], [9.275, 6.391, 16.26], [0.444, 1.435, 10.084], [1.783, 6.791, 11.493], [9.988, 7.04, 14.836], [8.535, 8.674, 10.103], [4.159, 5.885, 7.731], [8.142, 3.76, 7.609], [2.794, 3.078, 8.979], [8.033, 5.253, 16.135], [1.636, 5.205, 11.054], [9.466, 4.056, 10.518], [8.94, 2.442, 7.009], [2.239, 0.499, 6.294], [9.228, 8.556, 6.951], [8.087, 7.658, 6.182], [5.133, 6.892, 8.574], [8.111, 5.044, 6.584], [3.501, 2.99, 6.146], [4.367, 2.756, 9.179], [4.866, 2.257, 6.636], [10.243, 2.664, 10.835], [2.849, 6.98, 5.788], [4.721, 8.007, 11.836], [3.508, 9.333, 8.469], [3.264, 0.193, 7.575], [6.653, 6.576, 8.126], [2.259, 8.384, 8.006], [6.748, 7.866, 16.79], [0.098, 5.194, 10.53], [1.983, 4.346, 12.404], [4.24, 9.501, 11.395], [0.204, 7.961, 6.494], [2.466, 4.442, 9.847], [6.569, 1.941, 11.297], [1.042, 8.891, 12.806], [1.498, 1.054, 13.418], [9.744, 8.252, 11.033], [8.663, 4.085, 9.12], [6.678, 0.666, 10.287], [3.324, 9.556, 10.061], [8.455, 4.261, 11.714], [5.934, 7.046, 11.274], [1.881, 1.872, 9.496], [0.39, 0.641, 16.818], [9.102, 10.183, 6.699], [2.8, 1.732, 5.363], [9.939, 0.973, 8.928], [10.631, 9.052, 22.147], [5.599, 9.625, 18.609], [7.4, 4.94, 17.562], [7.13, 3.804, 22.149], [3.085, 10.939, 18.17], [1.883, 5.097, 22.521], [3.63, 2.329, 20.76], [4.709, 4.142, 17.909], [10.629, 10.303, 20.563], [3.63, 3.803, 22.147], [2.202, 2.846, 13.679], [10.481, 6.349, 18.086], [0.392, 8.387, 17.42], [6.598, 3.64, 18.763], [8.881, 2.658, 22.574], [3.63, 7.58, 20.762], [7.132, 7.579, 20.761], [8.879, 10.347, 22.521], [8.881, 6.467, 21.049], [3.309, 2.194, 15.36], [10.631, 7.581, 20.758], [1.879, 2.656, 22.572], [3.837, 2.26, 17.4], [8.494, 4.101, 15.151], [9.167, 6.427, 13.615], [9.466, 9.773, 16.642], [3.631, 9.053, 22.148], [5.38, 2.657, 22.573], [1.075, 6.888, 14.988], [10.222, 4.457, 17.666], [10.63, 2.33, 20.761], [0.95, 3.435, 15.073], [6.343, 3.449, 13.45], [5.381, 7.907, 22.573], [7.698, 4.914, 13.342], [7.13, 10.302, 20.565], [10.63, 5.054, 20.567], [5.483, 6.696, 18.988], [7.036, 8.145, 18.677], [2.072, 9.558, 17.128], [7.132, 9.052, 22.148], [5.516, 8.313, 14.5], [1.904, 6.223, 18.779], [5.376, 5.098, 22.522], [8.877, 5.099, 22.523], [4.376, 6.599, 16.174], [7.131, 2.33, 20.762], [8.262, 9.712, 18.24], [8.883, 7.906, 22.574], [5.38, 1.216, 21.048], [7.812, 2.235, 18.05], [3.323, 8.388, 18.135], [3.63, 5.053, 20.563], [4.187, 0.536, 14.504], [6.726, 0.582, 17.546], [1.879, 1.217, 21.046], [5.165, 0.89, 16.328], [5.38, 6.467, 21.049], [5.38, 10.347, 22.522], [8.879, 1.218, 21.048], [7.13, 5.052, 20.565], [2.915, 9.599, 15.372], [3.815, 6.222, 18.069], [1.878, 10.347, 22.519], [9.479, 8.598, 15.014], [7.847, 10.637, 15.861], [3.631, 10.301, 20.564], [10.631, 3.803, 22.149], [0.37, 2.838, 16.784], [1.88, 6.467, 21.049], [1.879, 7.907, 22.574], [4.14, 2.132, 12.919], [6.053, 0.757, 13.625], [4.025, 9.719, 18.857], [9.526, 10.67, 13.154], [7.711, 9.536, 13.596], [6.359, 6.147, 12.488], [2.02, 2.897, 17.765], [0.605, 7.889, 11.622], [5.423, 1.838, 18.84], [2.887, 7.691, 13.755]]}, "run_times": ["melt and quench of 2 cells with the learned potential PET-MAD, 64 runs (153 atoms): 1,815 to 4,744 s each on 4 vCPUs (AMD EPYC, Intel Xeon).", "r²SCAN relaxation, 127 runs (153 atoms): 96 to 649 s each on 16 vCPUs (AMD EPYC, Intel Xeon).", "HSE06 single point, 4 runs (153 atoms): 370 to 755 s each on 16 vCPUs (AMD EPYC, Intel Xeon)."]}